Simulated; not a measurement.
{"formula": "WNi2Rh", "space_group": "I-4m2", "property": "orbital make-up of the electronic states", "method": {"name": "r²SCAN, with Löwdin's projections of the states", "program": "our DFT code", "known_error": "In our tests on 61 crystals, our DFT code and VASP agreed within 0.05 eV on a centre and 1 point on a share nine times in ten, but another choice of orbitals often changes a share by 10 to 60% of itself, and typically moves a centre by 0.1 eV, or by 0.3 for an early metal's d and 0.7 for a metal's p."}, "notes": ["Our DFT code projects the states on free atoms' orbitals, made orthogonal by Löwdin's method, and our own script averages over energy, so counts and shares are approximate.", "A shell's centre is the mean energy of the middle 80% of its filled states, over all its element's atoms, and its marks are the means around their 10% and 90% points. Its count includes its share of the bonds, so a formally empty shell has one too.", "Energies are from the Fermi level, and states are counted down to −12 eV, or −17 for W 5d. A shell may have gaps between its marks, so its centre is a mean and needn't be a level. Weight in a distant band can pull a mark far out, and the centre too.", "Densities of states are of both spins, and are converged to about 5%, except beside narrow peaks and in dips. Those at the Fermi level are averaged over about 0.1 eV, so beside a steep edge they take in its tail.", "The rest of the states lies in shells that aren't named, such as most elements' outer s, or in no orbital, as between the atoms. Most metals' empty p shells aren't projected on, so their neighbours' counts and shares take in part of that weight.", "These states are calculated without spin–orbit coupling, which would split W 5d."], "caution": "The crystal's structure or ground state is in some doubt; see the notes after the results.", "values": {"filled_shells": {"W 5d": {"electrons_per_atom": 4.9, "centre_eV": -3.53, "lower_mark_eV": -5.7, "upper_mark_eV": -1.0}, "Ni 3d": {"electrons_per_atom": 8.8, "centre_eV": -2.13, "lower_mark_eV": -4.3, "upper_mark_eV": -0.7}, "Rh 4d": {"electrons_per_atom": 8.2, "centre_eV": -3.51, "lower_mark_eV": -5.5, "upper_mark_eV": -1.0}}, "states_at_the_fermi_level_per_eV_per_atom": 0.63, "mean_states_per_eV_per_atom_in_ranges_from_the_fermi_level": {"−1.5 to 0 eV": 1.33, "−0.3 to 0 eV": 0.7, "0 to 0.3 eV": 0.63, "0 to 1.5 eV": 0.72}, "shares_at_the_fermi_level_percent": {"Ni 3d": 44, "W 5d": 29, "Rh 4d": 17, "the rest": 10}, "states_at_the_fermi_level_per_eV_per_atom_of_its_element": {"W 5d": 0.73, "Ni 3d": 0.55, "Rh 4d": 0.43}}, "structure": {"cell": {"a": 3.657, "c": 7.476}, "sites": [["W", "2a", 0, 0, 0], ["Ni", "2b", 0, 0, 0.5], ["Ni", "2c", 0, 0.5, 0.25], ["Rh", "2d", 0, 0.5, 0.75]], "relaxed_in": "r²SCAN", "starting_structure": "a calculated one from the Alexandria database"}, "ground_state": {"method": "r²SCAN", "program": "our DFT code", "energy_above_hull_meV_per_atom": 19, "magnetic_order": "none"}, "notes_on_the_results": {"notes": ["Within 1.5 eV of the Fermi level the density of states, per eV and atom and averaged over about 0.1 eV, is highest (2.12) at −1.45 eV. Within 1.5 eV of the Fermi level it is lowest (0.54) at +0.35 eV.", "The remaining notes are on the crystal's structure and ground state.", "The crystal lies 19 meV per atom above another structure of this formula, one built by analogy with a form of WNi₂Ir, in space group Pnma."]}, "run_times": {"this_property": ["Our DFT code, r²SCAN single point with density of states (4 atoms, 11×11×11 k-mesh, 20×20×20 k-mesh for the density of states): 45 s on 4 vCPUs (AMD EPYC)."]}}